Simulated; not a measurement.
{"formula": "Ba2RuZnN", "space_group": "P4/mmm", "property": "relaxed structure and formation energy", "method": {"name": "r²SCAN+rVV10", "program": "dft"}, "notes": ["A learned potential took the relaxation's first steps, and DFT finished it. No distortion of lower symmetry was looked for, except any that an order of spins or orbitals brings, so the crystal may be unstable against one.", "The hull is built from a list of measured and predicted phases of these elements, in the same method. Most of those were relaxed by a learned potential and then loosely by DFT, which in a few left the potential's cell as it was.", "In our tests the cohesive energies of 22 transition metals missed by 0.4 eV per atom on average, and a compound carries its elements' errors in proportion.", "The states at the Fermi level are averaged over about 0.1 eV.", "The formation energy is relative to bcc Ba, hcp Ru, hcp Zn and N₂ molecules.", "Our list of phases has no other structure of this formula, so none was compared."], "structure": {"cell": {"a": 5.712, "c": 3.799}, "sites": [["Ba", "2e", 0, 0.5, 0.5], ["Ru", "1a", 0, 0, 0], ["Zn", "1c", 0.5, 0.5, 0], ["N", "1b", 0, 0, 0.5]], "relaxed_in": "r²SCAN+rVV10", "before_relaxation": {"source": "a calculated one from the Alexandria database", "space_group": "P4/mmm", "cell": {"a": 5.814, "c": 3.836}, "sites": [["Ba", "2e", 0, 0.5, 0.5], ["Ru", "1a", 0, 0, 0], ["Zn", "1c", 0.5, 0.5, 0], ["N", "1b", 0, 0, 0.5]]}}, "values": {"formation_energy_eV_per_atom": -0.344, "energy_above_hull_meV_per_atom": 91, "cohesive_energy_eV_per_atom": 3.87, "band_gap_eV": 0.0, "states_at_fermi_level_per_eV_per_atom": 0.51, "unenhanced_sommerfeld_coefficient_mJ_per_K2_per_mol_of_atoms": 1.2, "density_g_per_cm3": 6.1, "volume_Å3_per_atom": 24.79, "magnetic_order": "none", "dimensions_of_bonding": 3, "is_polar": false, "nearest_neighbours_Å": {"Ru–N": 1.9, "Ba–N": 2.86, "Ba–Zn": 3.43}, "neighbours": {"Ba": "2 N at 2.86 Å (180° apart), 4 Ru at 3.43 Å and 4 Zn at 3.43 Å", "Ru": "2 N at 1.90 Å (180° apart) and 8 Ba at 3.43 Å", "Zn": "8 Ba at 3.43 Å", "N": "2 Ru at 1.90 Å (180° apart) and 4 Ba at 2.86 Å [NRu₂Ba₄ octahedron]"}, "shortest_distances_of_other_pairs_Å": {"Ba–Ba": 3.8, "Ru–Ru": 3.8, "Zn–Zn": 3.8}, "lowest_mixture_of_other_formulas": [{"formula": "Ba2N", "space_group": "R-3m", "share_of_atoms": 0.48, "formation_energy_eV_per_atom": -0.637, "structure_is_from": "the Materials Project"}, {"formula": "BaZn5", "space_group": "Cmcm", "share_of_atoms": 0.24, "formation_energy_eV_per_atom": -0.259, "structure_is_from": "the Materials Project"}, {"formula": "Ru", "share_of_atoms": 0.187}, {"formula": "Ba3RuN3", "space_group": "P6_3/m", "share_of_atoms": 0.093, "formation_energy_eV_per_atom": -0.725, "structure_is_from": "the Materials Project"}], "energy_above_that_mixture_meV_per_atom": 91}, "notes_on_the_results": {"notes": ["No lower state came from starting with parallel or opposed spins."], "on_the_method": {"known_error": "On compounds with a large volume per atom in our tests, it missed measured formation enthalpies by 0.06 eV per atom and volumes by 1.7% on average. Its competing phases and elements may have used any of our builds. Put on one zero, their energies agreed within 0.13 meV per atom in nine of ten, but about one magnetic run in fifty ended in another state."}}, "run_times": {"relaxation_and_ground_state": ["The learned potential PET-MAD, first guess at the structure, which DFT may not use (5 atoms): 12 s on 4 vCPUs (AMD EPYC).", "r²SCAN+rVV10 single point, 12 runs: from 6 s (5 atoms, 250 k-points, light settings) to 17 s (10 atoms, 126 k-points, spin-polarised, light settings) on 4 vCPUs (AMD EPYC), summing to 2.1 min.", "r²SCAN+rVV10 single point (10 atoms, 160 k-points, spin-polarised, light settings): 9 s on 16 vCPUs (AMD EPYC).", "r²SCAN+rVV10 relaxation (5 atoms, 300 k-points, 5 steps): 14 s on 4 vCPUs (AMD EPYC).", "r²SCAN+rVV10 single point with band energies (5 atoms, 350 k-points, bands at 165 k-points): 10 s on 4 vCPUs (AMD EPYC).", "Together these used 13 vCPU-minutes."]}}